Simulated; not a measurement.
{"series": "recombinative desorption, as the reaction changes (crystal: Si; face: (001)-2×1; cover of the other sites: none; site: neighbouring atoms of two dimers in one row; a guest atom: with one Sb atom as the first atom's partner in its dimer)", "what_changes": "the reaction", "about": "These values are gathered from the members' own records, and the series may have further members that aren't given here. A pair of members is compared in the methods that have both. The methods disagree on it if two put it in opposite orders, each by more than any stated margin, and it's otherwise too close to tell if one is within that margin. Signs are counted likewise. A percentage is null where the mean size is within the margin. Agreement between methods doesn't show that they're right.", "quantities": [{"quantity": "the barrier from the lowest earlier minimum on the surface to the saddle, in eV", "methods_and_checks": ["Plane-wave PAW DFT on slabs in the DFT code, with no zero-point terms. A learned potential proposed the structures, r²SCAN+rVV10 converged them, and any other method is a single point on those. This sort of step missed our check against measurements. Against 6 measured barriers to the desorption of H₂ from Si, Ge and diamond, and of HCl and HBr from Ge, with zero-point terms added and the lowest of our mechanisms for each, r²SCAN+rVV10 was off by 0.33 eV on average (15% of their mean size), and too high in 4. On the same structures the error was 0.34 eV (15%) in HSE06-D3(BJ), 0.43 eV (19%) in rev-vdW-DF2, 0.49 eV (21%) in RPBE. Of 8 differences over 0.3 eV between those cases, r²SCAN+rVV10 had the right sign in 8, and was off by 0.63 eV (39%) on average. Most of the references rest on desorption peaks with an assumed prefactor, and are uncertain by about 15%. The largest misses, on diamond, are each for one mechanism. RPBE has no dispersion term, so can put a state that dispersion binds, as it does a large adsorbed molecule, far too high. The methods' agreement is therefore also counted without it."], "members": [{"member": "Cl* + H* → HCl(g), at neighbouring atoms of two dimers in one row (Si–Cl and Si–H)", "note": "Its own record lists a doubt. Its saddle is very loose, or another motion's.", "r²SCAN+rVV10": 2.75, "HSE06-D3(BJ)": 2.66, "rev-vdW-DF2": 2.43, "RPBE": 2.37}, {"member": "H* + H* → H₂(g), at neighbouring atoms of two dimers in one row (Si–H and Si–H)", "note": "Its own record lists a doubt. In one of its states a bare dimer is flat, and the methods disagree on what that costs.", "r²SCAN+rVV10": 2.28, "HSE06-D3(BJ)": 2.25, "rev-vdW-DF2": 2.02, "RPBE": 2.07}], "agreement": {"margin": 0.03, "all methods but RPBE": {"on_each_member's_sign": {"agree": 2, "disagree": 0}, "on_each_pair's_order": {"agree": 1, "disagree": 0}}, "all methods": {"on_each_member's_sign": {"agree": 2, "disagree": 0}, "on_each_pair's_order": {"agree": 1, "disagree": 0}}, "HSE06-D3(BJ) against r²SCAN+rVV10": {"on_each_member's_sign": {"agree": 2, "disagree": 0}, "on_each_pair's_order": {"agree": 1, "disagree": 0}, "mean_difference": -0.06, "mean_absolute_difference_as_percent_of_the_mean_size": 2.4, "mean_absolute_difference_in_changes_between_members_as_percent_of_their_mean_size": 12.8}, "rev-vdW-DF2 against r²SCAN+rVV10": {"on_each_member's_sign": {"agree": 2, "disagree": 0}, "on_each_pair's_order": {"agree": 1, "disagree": 0}, "mean_difference": -0.29, "mean_absolute_difference_as_percent_of_the_mean_size": 11.5, "mean_absolute_difference_in_changes_between_members_as_percent_of_their_mean_size": 12.8}, "RPBE against r²SCAN+rVV10": {"on_each_member's_sign": {"agree": 2, "disagree": 0}, "on_each_pair's_order": {"agree": 1, "disagree": 0}, "mean_difference": -0.295, "mean_absolute_difference_as_percent_of_the_mean_size": 11.7, "mean_absolute_difference_in_changes_between_members_as_percent_of_their_mean_size": 36.2}}}, {"quantity": "the largest rise on the whole way from the reactants to the products, any desorption included, in eV", "methods_and_checks": ["Plane-wave PAW DFT on slabs in the DFT code, with no zero-point terms. A learned potential proposed the structures, r²SCAN+rVV10 converged them, and any other method is a single point on those. This sort of step missed our check against measurements. Against 6 measured barriers to the desorption of H₂ from Si, Ge and diamond, and of HCl and HBr from Ge, with zero-point terms added and the lowest of our mechanisms for each, r²SCAN+rVV10 was off by 0.33 eV on average (15% of their mean size), and too high in 4. On the same structures the error was 0.34 eV (15%) in HSE06-D3(BJ), 0.43 eV (19%) in rev-vdW-DF2, 0.49 eV (21%) in RPBE. Of 8 differences over 0.3 eV between those cases, r²SCAN+rVV10 had the right sign in 8, and was off by 0.63 eV (39%) on average. Most of the references rest on desorption peaks with an assumed prefactor, and are uncertain by about 15%. The largest misses, on diamond, are each for one mechanism. RPBE has no dispersion term, so can put a state that dispersion binds, as it does a large adsorbed molecule, far too high. The methods' agreement is therefore also counted without it."], "members": [{"member": "Cl* + H* → HCl(g), at neighbouring atoms of two dimers in one row (Si–Cl and Si–H)", "note": "Its own record lists a doubt.", "r²SCAN+rVV10": 3.0, "HSE06-D3(BJ)": 2.94, "rev-vdW-DF2": 2.73, "RPBE": 2.39}, {"member": "H* + H* → H₂(g), at neighbouring atoms of two dimers in one row (Si–H and Si–H)", "note": "Its own record lists a doubt. In one of its states a bare dimer is flat, and the methods disagree on what that costs.", "r²SCAN+rVV10": 2.28, "HSE06-D3(BJ)": 2.25, "rev-vdW-DF2": 2.02, "RPBE": 2.07}], "agreement": {"margin": 0.03, "all methods but RPBE": {"on_each_member's_sign": {"agree": 2, "disagree": 0}, "on_each_pair's_order": {"agree": 1, "disagree": 0}}, "all methods": {"on_each_member's_sign": {"agree": 2, "disagree": 0}, "on_each_pair's_order": {"agree": 1, "disagree": 0}}, "HSE06-D3(BJ) against r²SCAN+rVV10": {"on_each_member's_sign": {"agree": 2, "disagree": 0}, "on_each_pair's_order": {"agree": 1, "disagree": 0}, "mean_difference": -0.045, "mean_absolute_difference_as_percent_of_the_mean_size": 1.7, "mean_absolute_difference_in_changes_between_members_as_percent_of_their_mean_size": 4.2}, "rev-vdW-DF2 against r²SCAN+rVV10": {"on_each_member's_sign": {"agree": 2, "disagree": 0}, "on_each_pair's_order": {"agree": 1, "disagree": 0}, "mean_difference": -0.265, "mean_absolute_difference_as_percent_of_the_mean_size": 10.0, "mean_absolute_difference_in_changes_between_members_as_percent_of_their_mean_size": 1.4}, "RPBE against r²SCAN+rVV10": {"on_each_member's_sign": {"agree": 2, "disagree": 0}, "on_each_pair's_order": {"agree": 1, "disagree": 0}, "mean_difference": -0.41, "mean_absolute_difference_as_percent_of_the_mean_size": 15.5, "mean_absolute_difference_in_changes_between_members_as_percent_of_their_mean_size": 55.6}}}, {"quantity": "the reaction energy, in eV", "methods_and_checks": ["Plane-wave PAW DFT on slabs in the DFT code, with no zero-point terms. A learned potential proposed the structures, r²SCAN+rVV10 converged them, and any other method is a single point on those. This sort of step missed our check against measurements. Against 6 measured barriers to the desorption of H₂ from Si, Ge and diamond, and of HCl and HBr from Ge, with zero-point terms added and the lowest of our mechanisms for each, r²SCAN+rVV10 was off by 0.33 eV on average (15% of their mean size), and too high in 4. On the same structures the error was 0.34 eV (15%) in HSE06-D3(BJ), 0.43 eV (19%) in rev-vdW-DF2, 0.49 eV (21%) in RPBE. Of 8 differences over 0.3 eV between those cases, r²SCAN+rVV10 had the right sign in 8, and was off by 0.63 eV (39%) on average. Most of the references rest on desorption peaks with an assumed prefactor, and are uncertain by about 15%. The largest misses, on diamond, are each for one mechanism. RPBE has no dispersion term, so can put a state that dispersion binds, as it does a large adsorbed molecule, far too high. The methods' agreement is therefore also counted without it."], "members": [{"member": "Cl* + H* → HCl(g), at neighbouring atoms of two dimers in one row (Si–Cl and Si–H)", "note": "Its own record lists a doubt.", "r²SCAN+rVV10": 3.0, "HSE06-D3(BJ)": 2.94, "rev-vdW-DF2": 2.73, "RPBE": 2.39}, {"member": "H* + H* → H₂(g), at neighbouring atoms of two dimers in one row (Si–H and Si–H)", "note": "Its own record lists a doubt. In one of its states a bare dimer is flat, and the methods disagree on what that costs.", "r²SCAN+rVV10": 2.14, "HSE06-D3(BJ)": 2.11, "rev-vdW-DF2": 1.86, "RPBE": 1.72}], "agreement": {"margin": 0.03, "all methods but RPBE": {"on_each_member's_sign": {"agree": 2, "disagree": 0}, "on_each_pair's_order": {"agree": 1, "disagree": 0}}, "all methods": {"on_each_member's_sign": {"agree": 2, "disagree": 0}, "on_each_pair's_order": {"agree": 1, "disagree": 0}}, "HSE06-D3(BJ) against r²SCAN+rVV10": {"on_each_member's_sign": {"agree": 2, "disagree": 0}, "on_each_pair's_order": {"agree": 1, "disagree": 0}, "mean_difference": -0.045, "mean_absolute_difference_as_percent_of_the_mean_size": 1.8, "mean_absolute_difference_in_changes_between_members_as_percent_of_their_mean_size": 3.5}, "rev-vdW-DF2 against r²SCAN+rVV10": {"on_each_member's_sign": {"agree": 2, "disagree": 0}, "on_each_pair's_order": {"agree": 1, "disagree": 0}, "mean_difference": -0.275, "mean_absolute_difference_as_percent_of_the_mean_size": 10.7, "mean_absolute_difference_in_changes_between_members_as_percent_of_their_mean_size": 1.2}, "RPBE against r²SCAN+rVV10": {"on_each_member's_sign": {"agree": 2, "disagree": 0}, "on_each_pair's_order": {"agree": 1, "disagree": 0}, "mean_difference": -0.515, "mean_absolute_difference_as_percent_of_the_mean_size": 20.0, "mean_absolute_difference_in_changes_between_members_as_percent_of_their_mean_size": 22.1}}}]}